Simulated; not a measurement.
{"step": "Ir(cyclo[CCHCHCHCH])(C2H4)2* → Ir(C2H4)2* + cyclo[CCHCHCHCH]*", "face": "Ir(211)", "about": "Part of a network of reactions for the thermal atomic layer deposition of Ir on itself. The slab was cut from the crystal at rev-vdW-DF2's lattice (a = 3.859 Å), and is 8.5 Å thick, with its lowest 50% of atoms held. It has (111) terraces three atoms wide, between (100) steps. In rev-vdW-DF2's tests of this slab with Cl, CO and an adatom, a finer k-mesh than the energies' moved an energy of adsorption by up to 0.008 eV (0.4%), a wider cell (where the site was the same) by 0.009 eV (0.5%), and more held layers by 0.02 eV (1.2%), where the percentages are of those energies' mean size.", "method": "Plane-wave PAW DFT in our DFT code. rev-vdW-DF2 made the structures and vibrations, from starts that learned potentials proposed, and r²SCAN+rVV10, optB88-vdW and RPBE are single points on those structures. optB88-vdW is close kin to rev-vdW-DF2, so their agreement shows little, and RPBE has no dispersion, so it binds large fragments too weakly. A star marks what is adsorbed. Each fragment is alone in its cell on a clean face, where a film that grows is crowded and rough. Energies are electronic, with no zero-point energy unless they say so. The slab is Ir120, with its lowest 60 atoms held, in a cell of 1.82 nm² by 25 Å, with a dipole correction. Its k-mesh is 2×2 shifted for structures and 2×2 shifted for energies, which are extrapolated from a Gaussian smearing of 0.2 eV. Each energy had a search for lower electronic states. rev-vdW-DF2's also tested for a magnet, and the other methods have spin only where it found one. Wavenumbers are with the slab held still, so by the reduced mass the stretch of a bond to one of its atoms is too low, by up to about half where that atom is much the lighter. Reactants and products are each at their lowest found, and apart, from runs that aren't among those timed here. Atoms count as bonded within 1.22 times the sum of their covalent radii plus 0.1 Å, and hollows of different stacking aren't told apart.", "search": "The learned potential PET-MAD began 32 scans, and refined the lowest, which it also tried at 24 other places. Another learned potential climbed from 32 copies of the lowest tops. DFT tried 2 of the lowest paths, and a lower one may exist. Moves between sites and conformers are taken to be faster than the step. One calculator jumped between all these structures, which is the likely cause of any warning on its trajectory's energy.", "known_errors": ["Against 15 barriers of small molecules on Ru, Rh, Ir and NiAl, derived from measurements (three are those of functionals that match molecular beams, one of them RPBE), the mean absolute error was 0.41 eV (46% of the mean size) in rev-vdW-DF2, 0.50 (55%) in r²SCAN+rVV10, 0.35 (39%) in optB88-vdW and 0.16 (18%) in RPBE. On average rev-vdW-DF2 put the 7 from the gas 0.56 eV (77%) too low, the 5 splittings on the surface 0.29 eV (31%) too low and the 3 recombinations 0.28 eV (22%) too high. In rev-vdW-DF2, 29 differences between them of over 0.2 eV (0.87 on average) were 58% off, and 86% had the right sign. So rev-vdW-DF2 missed our pass mark (0.2 eV and 25%, with differences under 50% off and 85% right in sign). RPBE met it. Trends between faces are barely tested. No measured case had a halogen, a precursor or a large ligand, or was on Mo or a silicide.", "In all 26 whole reactions that were checked against tabulated enthalpies (of metal halides, carbonyls and RuO₄), all four methods put the way from the gaseous precursor to the film too far uphill, by a mean 1.6 to 1.9 eV a molecule (47% to 57% of the mean size). Their spread doesn't show this error, and how it's shared among the steps is unknown.", "A random 162 steps were searched again on PET-MAD alone, about three times as hard and from another seed. In rev-vdW-DF2 its top was over 0.1 eV lower (about 14% of a typical barrier) in 24, and that much higher in 11. Only 10 of the lower ones were converged saddles that lead to the products, and those were at most 0.5 eV lower.", "As a test of the program alone, VASP made r²SCAN+rVV10 single points on the same structures for 1099 steps of smaller fragments without spin. Its barriers differed from our DFT code's by a mean 0.004 eV (0.6% of their mean size), and by at most 0.03."], "outcome": "The top is a saddle that was converged on DFT's forces, with a negative curvature along its mode. DFT relaxations from its two sides gave the structures before and after it. Those could stop at 0.05 eV/Å, so either may be a shelf and no true minimum.", "top_above_the_reactants_eV": {"rev-vdW-DF2": 0.65, "r²SCAN+rVV10": 0.68, "optB88-vdW": 0.66, "RPBE": 0.7, "range": "0.05 eV, 7% of their mean size (0.03 eV without RPBE)"}, "reaction_energy_eV": {"rev-vdW-DF2": 0.03, "r²SCAN+rVV10": -0.1, "optB88-vdW": 0.09, "RPBE": 0.18, "range": "0.28 eV, of values near zero (0.19 eV without RPBE)", "signs": "differ"}, "rates": {"about": "By transition-state theory, at kT/h over the highest in free energy of the top and the two sides, with no tunnelling, diffusion or count of equivalent paths. Where two fragments meet, a constant is per site, and is to be multiplied by both coverages. The adsorbate's atoms vibrate harmonically on a rigid slab, with imaginary modes and those under 50 cm⁻¹ raised to that, which understates the entropy of what is loosely bound.", "°C": [200, 300, 400], "forward": {"rev-vdW-DF2_zero_point_change_to_the_top_eV": -0.04, "rev-vdW-DF2_prefactor_over_the_top_at_300_°C_per_s": "2.0e+12", "log10_rate_constant_per_s": {"rev-vdW-DF2": [5.7, 6.9, 7.7], "r²SCAN+rVV10": [5.4, 6.6, 7.5], "optB88-vdW": [5.7, 6.8, 7.7], "RPBE": [5.3, 6.5, 7.4], "range": [0.4, 0.4, 0.3], "range_without_RPBE": [0.3, 0.3, 0.2]}}, "backward": {"rev-vdW-DF2_zero_point_change_to_the_top_eV": -0.05, "rev-vdW-DF2_prefactor_over_the_top_at_300_°C_per_s": "1.0e+12", "log10_rate_constant_per_s": {"rev-vdW-DF2": [5.9, 7.0, 7.7], "r²SCAN+rVV10": [4.2, 5.6, 6.5], "optB88-vdW": [6.5, 7.5, 8.2], "RPBE": [7.0, 7.9, 8.5], "range": [2.8, 2.3, 2.0], "range_without_RPBE": [2.3, 1.9, 1.7]}}}, "in_rev-vdW-DF2": {"apart": {"Ir(cyclo[CCHCHCHCH])(C2H4)2*": "Ir to 5 Ir; C to 1 Ir (×7); H to 1 Ir", "Ir(C2H4)2*": "Ir to 5 Ir; C to 2 Ir; H to 1 Ir", "cyclo[CCHCHCHCH]*": "C to 1 Ir (×5)"}, "along_the_path": {"before": {"eV_against_the_top_on_the_structures_mesh": -0.19, "parting_Ir1–C14_Å": 2.12, "bonded": "Ir to 5 Ir; C to 1 Ir (×7)"}, "top": {"eV_against_the_top_on_the_structures_mesh": 0.0, "parting_Ir1–C14_Å": 2.71, "bonded": "Ir to 5 Ir; C to 1 Ir (×7); H to 1 Ir"}, "after": {"eV_against_the_top_on_the_structures_mesh": -0.01, "parting_Ir1–C14_Å": 3.02, "bonded": "Ir to 5 Ir; C to 1 Ir (×5); C to 2 Ir (×2); H to 1 Ir"}}, "at_the_top": {"bonds_to_the_slab_Å": {"Ir1–Ir(s)": [2.68, 2.68, 2.69, 2.7, 2.71], "C2–Ir(s)": [2.13], "C11–Ir(s)": [2.1], "H12–Ir(s)": [1.93], "C14–Ir(s)": [2.1], "C15–Ir(s)": [2.1], "C17–Ir(s)": [2.21], "C19–Ir(s)": [2.33], "C21–Ir(s)": [2.15]}, "own_bonds_Å": {"Ir1–C5": 2.12, "C2–C5": 1.49, "Ir1–C8": 2.14, "C8–C11": 1.5, "C11–H12": 1.18, "C14–C15": 1.5, "C15–C17": 1.51, "C17–C19": 1.47, "C14–C21": 1.48, "C19–C21": 1.44}, "bader_charge_e": -0.48, "bader_charges_e": {"Ir1": 0.26, "C2": -0.13, "C5": -0.11, "C8": -0.09, "C11": -0.18, "C14": -0.22, "C15": -0.11, "C17": -0.1, "C19": -0.09, "C21": -0.11}, "work_function_eV": {"clean": 5.53, "with_it": 4.7}, "d_band_centre_of_the_bonded_atoms_when_clean_eV": -2.06, "largest_move_of_a_slab_atom_Å": 0.23, "wavenumbers_cm-1": "29i 79 87 109 118 132 144 169 191 211 228 263 283 379 415 439 442 486 509 567 571 578 628 697 733 735 751 793 803 836 865 901 910 915 921 955 967 975 1011 1021 1030 1050 1085 1117 1159 1167 1179 1218 1280 1314 1332 1361 1381 1390 2102 2864 2919 2926 2961 2974 2988 3002 3020 3038 3062 3117", "structure_Å": "Ir1 0.00 0.00 0.92; C2 -1.46 -2.21 2.17; H3 -2.47 -2.28 2.59; H4 -0.95 -3.19 2.27; C5 -0.65 -1.05 2.65; H6 0.32 -1.33 3.11; H7 -1.21 -0.38 3.31; C8 -0.47 1.76 2.03; H9 -0.26 1.57 3.10; H10 0.20 2.54 1.64; C11 -1.92 2.07 1.78; H12 -2.10 3.24 1.76; H13 -2.62 1.71 2.55; C14 2.62 -0.59 1.28; C15 2.64 -2.08 1.34; H16 1.75 -2.64 1.65; C17 4.00 -2.51 1.86; H18 4.06 -3.37 2.55; C19 4.70 -1.27 2.20; H20 5.62 -1.24 2.78; C21 3.85 -0.13 1.97; H22 3.97 0.85 2.43; Ir(s) -0.12 1.37 -1.40; Ir(s) 0.39 -1.35 -1.40; Ir(s) 2.23 0.45 -0.50; Ir(s) -2.37 0.92 0.07; Ir(s) -1.80 -1.81 0.11; Ir(s) -2.90 3.58 0.04; Ir(s) 2.85 -2.25 -0.74; Ir(s) 5.19 -3.13 0.11; Ir(s) 4.79 -0.35 0.06"}}, "notes": ["Whatever has over nine atoms other than H is in a wider cell than the rest. Each energy is taken against its own cell's clean slab."], "doubts": ["Some of these results are doubtful; see the notes after them."], "notes_on_the_results": {"doubts": ["Ir(cyclo[CCHCHCHCH])(C2H4)2* has a ring that lies on the slab, and holds its Ir by only one carbon, so it's well on the way to splitting."]}, "run_times": ["a search for a fragment's poses with the learned potential PET-MAD (142 atoms): 2,249 s on 16 vCPUs (Intel Xeon).", "a search for a step's saddles with the learned potential PET-MAD (142 atoms): 4,003 s on 16 vCPUs (Intel Xeon).", "rev-vdW-DF2 search for a saddle and its ends in our DFT code, with the learned potential PET-MAD choosing the steps (142 atoms): 3,009 s on 16 vCPUs (Intel Xeon).", "rev-vdW-DF2 relaxation of a slab in our DFT code (120 atoms): 117 s on 16 vCPUs (AMD EPYC).", "rev-vdW-DF2 single point on a slab in our DFT code, with a search for lower electronic states, 3 runs (120 to 142 atoms): 74 to 692 s each on 16 vCPUs (AMD EPYC).", "r²SCAN+rVV10 single point on a slab in our DFT code, with a search for lower electronic states, 2 runs (120 to 142 atoms): 294 to 650 s each on 16 vCPUs (AMD EPYC, Intel Xeon).", "optB88-vdW single point on a slab in our DFT code, with a search for lower electronic states, 2 runs (120 to 142 atoms): 91 to 106 s each on 16 vCPUs (AMD EPYC).", "RPBE single point on a slab in our DFT code, with a search for lower electronic states, 2 runs (120 to 142 atoms): 81 to 84 s each on 16 vCPUs (AMD EPYC).", "searches for saddles and their ends with a learned potential, and not DFT (142 atoms): 35 s on one shared H100.", "rev-vdW-DF2 force constants of an adsorbate by finite differences in our DFT code, 4 runs (142 atoms): 1,358 to 2,686 s each on 16 vCPUs (AMD EPYC, Intel Xeon)."]}